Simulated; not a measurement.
{"material": "amorphous Zr₉₄Sc₆ oxide", "nominal_atomic_percent": {"O": 66.33, "Sc": 2.02, "Zr": 31.65}, "how_its_cells_were_made": "The learned potential PET-MAD-S 1.6 cooled 6 melts of about 101 atoms (starting temperature 3600 to 4100 K) at 79 to 270 K/ps, with its pressure corrected to DFT's, to 45% of their starting temperature, and then to 300 K in a few ps. VASP, in r²SCAN+rVV10 without spin, then relaxed each glass's atoms and volume at 0 K. Springs kept the hot anions from pairing. So fast a quench leaves more disorder than a real glass has, and the composition may really crystallise or unmix.", "cell": "Number 5 of 6. One cell's values scatter about the glass's.", "atoms_in_the_cell": {"O": 67, "Sc": 2, "Zr": 32}, "structure": {"method": "A learned potential's quench, last relaxed in r²SCAN+rVV10 by our DFT code.", "cubic_cell_side_angstrom": 10.708, "positions_angstrom": {"O": [[7.31, 5.2, 9.76], [0.34, 5.33, 8.47], [7.04, 0.08, 1.3], [8.06, 7.43, 4.25], [6.23, 6.63, 8.04], [4.36, 10.4, 1.17], [1.81, 3.77, 0.04], [3.93, 2.48, 1.65], [8.88, 4.91, 1.47], [5.4, 0.02, 9.43], [9.38, 2.18, 0.92], [8.16, 10.13, 8.89], [4.53, 4.08, 5.24], [4.41, 8.27, 8.88], [9.29, 0.05, 2.72], [2.06, 3.44, 8.28], [8.18, 8.23, 1.8], [4.32, 3.42, 7.61], [9.24, 5.09, 4.07], [8.88, 2.54, 3.83], [4.01, 4.86, 2.8], [6.67, 4.69, 3.63], [2.48, 6.0, 0.99], [7.11, 5.72, 5.98], [7.62, 8.58, 6.8], [9.27, 4.1, 6.61], [4.6, 6.77, 5.65], [6.55, 2.21, 4.78], [1.24, 4.29, 5.76], [9.95, 10.37, 0.06], [4.52, 7.88, 0.74], [4.41, 2.22, 9.76], [6.8, 3.66, 7.31], [2.6, 0.04, 8.97], [9.46, 1.29, 7.45], [2.64, 7.7, 3.29], [2.04, 0.81, 0.78], [10.21, 9.78, 5.31], [10.32, 7.36, 0.44], [0.48, 1.55, 9.16], [5.11, 9.12, 6.41], [1.27, 10.52, 3.12], [0.88, 5.21, 2.93], [1.26, 1.74, 6.5], [0.92, 2.56, 2.4], [7.45, 10.23, 4.55], [6.19, 6.13, 1.39], [2.29, 9.54, 6.49], [4.25, 1.28, 6.52], [0.08, 7.81, 3.54], [3.55, 10.13, 4.27], [1.47, 7.3, 5.95], [9.26, 3.37, 9.24], [6.82, 8.38, 10.25], [6.68, 0.43, 7.01], [1.88, 8.81, 0.79], [5.68, 8.0, 3.34], [6.68, 2.73, 1.71], [4.27, 5.24, 9.85], [10.41, 9.4, 7.9], [9.7, 6.55, 6.43], [3.28, 5.78, 7.5], [9.0, 7.23, 8.87], [1.96, 7.5, 8.8], [7.1, 2.0, 9.81], [3.17, 2.33, 4.07], [5.34, 0.95, 3.21]], "Sc": [[10.01, 3.74, 2.69], [6.2, 8.98, 1.49]], "Zr": [[8.91, 8.59, 10.47], [3.37, 7.78, 7.08], [9.14, 9.03, 3.71], [7.58, 1.17, 3.05], [8.71, 10.28, 6.69], [1.69, 9.1, 4.54], [3.33, 9.39, 10.37], [7.75, 6.12, 2.67], [0.28, 5.83, 4.99], [2.92, 3.0, 6.11], [4.24, 6.82, 2.47], [3.15, 0.73, 2.72], [2.42, 2.04, 9.87], [6.23, 9.31, 8.34], [0.14, 0.78, 1.59], [1.13, 0.09, 7.59], [0.11, 7.35, 7.88], [1.07, 7.24, 1.72], [2.31, 5.37, 9.3], [5.31, 0.21, 5.26], [5.67, 6.52, 10.09], [7.83, 3.82, 5.19], [8.0, 3.68, 0.11], [5.11, 3.21, 3.44], [5.54, 1.34, 0.55], [6.4, 7.67, 5.41], [2.34, 4.06, 1.95], [8.18, 5.6, 7.83], [5.16, 5.08, 6.89], [9.11, 1.15, 9.54], [0.04, 3.26, 7.72], [5.66, 2.01, 8.06]]}}, "density": {"method": "The volume that VASP's r²SCAN+rVV10 gave after the learned potential's quench.", "known_error": "It was 4% from the measured density (root mean square) in 45 oxide glasses and dense films.", "g_per_cm3": 5.52}, "thermal_conductivity": {"method": "Calculated by the harmonic theory of Allen and Feldman, in r²SCAN+rVV10 without spin, by our plane-wave PAW DFT code. That relaxed the cell's atoms again at its volume, to 0.003 eV/Å, and found its force constants by perturbation theory, at 500 eV and Γ. They were interpolated to 4×4×4 wavevectors, with the long-ranged forces of the Born charges. A mode's diffusivity sums its couplings to the others by the heat flux, and we gave that sum's delta function a Gaussian's standard deviation of 1.1 meV, which is four spacings of the lower half of the modes. The modes have Bose–Einstein statistics, and the structure is frozen at every temperature. Anharmonicity, the long free paths of sound waves, any electrons' heat and a film's interfaces are left out.", "known_error": "It usually reads low, and it failed its check on films. For about 55 bulk oxide glasses at room temperature, it gave a median 0.8 of the measured value, and 0.65 to 1.1 for eight in ten. About a quarter of those were measured as diffusivities, which we multiplied by our own heat capacities. For 19 oxide and nitride films the median was 0.8 too, but that range was 0.5 to 1.6, and it predicted the changes between one laboratory's films no better than assuming none. In–Zn and In–Ga–Zn oxides read 0.45 to 0.75, and no oxide of Hf or Zr could be checked. Other temperatures are nearly unchecked, and the cold values can be much lower still, as Si₃N₄'s was at 100 K.", "at_300_k_w_per_m_k": 1.08, "along_x_y_and_z_at_300_k_w_per_m_k": [1.14, 1.02, 1.07], "by_temperature_w_per_m_k": {"100 K": 0.509, "150 K": 0.734, "200 K": 0.893, "250 K": 1.0, "300 K": 1.08, "400 K": 1.17, "500 K": 1.22, "600 K": 1.25}}, "dielectric_response": {"method": "Perturbation theory in r²SCAN+rVV10 by our DFT code, on a shifted 2×2×2 mesh, with the ions' part from the harmonic modes at Γ. One soft mode can dominate that part in a cell.", "known_error": "These weren't themselves checked against measurements. In 356 oxide cells both constants were a median 2% above those of a method in VASP, whose static constant erred by about 25% against measured oxides. That one was 1.6 to 1.8 times too high for five of nine films with much La or Zr, and only 0.4 to 0.6 of the four highest measured constants, those of Nb₂O₅, SrTa₂O₆, LaLuO₃ and a bismuth borate.", "electronic_dielectric_constant": 4.83, "static_dielectric_constant": 24.9, "mean_born_charges_e": {"O": -2.6, "Sc": 3.64, "Zr": 5.22}}, "notes_on_the_results": {"remarks": ["1 of the 6 melts showed Bragg peaks at first, and ended amorphous only when cooled again, faster."]}, "run_times": ["r²SCAN+rVV10 relaxation, perturbation theory with a field and Allen–Feldman sums in our DFT code (101 atoms): 546 s on 16 vCPUs (AMD EPYC)."]}